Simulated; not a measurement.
{"series": "Loss of iPr from MH2(iPr) as a radical, in the gas", "what_changes": "the central atom, M", "about": "These values are gathered from the members' own records, and the series may have further members that aren't given here. A pair of members is compared in the methods that have both. The methods disagree on it if two put it in opposite orders, each by more than any stated margin, and it's otherwise too close to tell if one is within that margin. Signs are counted likewise. A percentage is null where the mean size is within the margin. Agreement between methods doesn't show that they're right.", "quantities": [{"quantity": "the reaction's enthalpy at 298 K, in kJ/mol", "methods_and_checks": ["Single points, in Gaussian bases, on PBE0-D3(BJ) structures, with shared vibrational and spin–orbit terms. CCSD(T) is in a triple-zeta basis, with MP2's correction to quadruple zeta. A member may never have been made. The check that follows covers only the members that are marked as within it. On 36 measured main-group bond enthalpies (nearly all to H, halogens or alkyls, and none of them to Ga or In), ωB97M-V is off by a mean of 10 kJ/mol (3.1%), and passes the marks that were set beforehand."], "members": [{"member": "BH2(iPr)", "ωB97M-V": 417.9, "PBE0-D3(BJ)": 398.8, "r²SCAN-D4": 378.5, "ωB97M(2)": 417.0, "CCSD(T)": 408.8}, {"member": "AlH2(iPr)", "ωB97M-V": 305.5, "PBE0-D3(BJ)": 279.3, "r²SCAN-D4": 265.5, "ωB97M(2)": 304.6, "CCSD(T)": 299.2}, {"member": "GaH2(iPr)", "ωB97M-V": 275.0, "PBE0-D3(BJ)": 262.6, "r²SCAN-D4": 248.7, "ωB97M(2)": 283.6, "CCSD(T)": 284.8}, {"member": "InH2(iPr)", "ωB97M-V": 228.0, "PBE0-D3(BJ)": 213.4, "r²SCAN-D4": 197.0, "ωB97M(2)": 233.3, "CCSD(T)": 232.6}, {"member": "PH2(iPr)", "note": "It's within the check.", "ωB97M-V": 284.5, "PBE0-D3(BJ)": 270.3, "r²SCAN-D4": 251.1, "ωB97M(2)": 289.3, "CCSD(T)": 281.1}, {"member": "AsH2(iPr)", "note": "It's within the check.", "ωB97M-V": 240.5, "PBE0-D3(BJ)": 235.0, "r²SCAN-D4": 218.6, "ωB97M(2)": 252.9, "CCSD(T)": 247.9}, {"member": "SbH2(iPr)", "note": "It's within the check.", "ωB97M-V": 209.5, "PBE0-D3(BJ)": 203.8, "r²SCAN-D4": 186.8, "ωB97M(2)": 220.6, "CCSD(T)": 217.5}, {"member": "BiH2(iPr)", "ωB97M-V": 175.9, "PBE0-D3(BJ)": 172.6, "r²SCAN-D4": 156.7, "ωB97M(2)": 186.7, "CCSD(T)": 186.2}], "agreement": {"margin": 4.0, "all methods": {"on_each_member's_sign": {"agree": 8, "disagree": 0}, "on_each_pair's_order": {"agree": 27, "disagree": 0, "too_close_to_tell": 1}}, "PBE0-D3(BJ) against ωB97M-V": {"on_each_member's_sign": {"agree": 8, "disagree": 0}, "on_each_pair's_order": {"agree": 28, "disagree": 0}, "mean_difference": -12.6, "mean_absolute_difference_as_percent_of_the_mean_size": 4.7, "mean_absolute_difference_in_changes_between_members_as_percent_of_their_mean_size": 10.8}, "r²SCAN-D4 against ωB97M-V": {"on_each_member's_sign": {"agree": 8, "disagree": 0}, "on_each_pair's_order": {"agree": 27, "disagree": 0, "too_close_to_tell": 1}, "mean_difference": -29.2, "mean_absolute_difference_as_percent_of_the_mean_size": 10.9, "mean_absolute_difference_in_changes_between_members_as_percent_of_their_mean_size": 11.3}, "ωB97M(2) against ωB97M-V": {"on_each_member's_sign": {"agree": 8, "disagree": 0}, "on_each_pair's_order": {"agree": 28, "disagree": 0}, "mean_difference": 6.4, "mean_absolute_difference_as_percent_of_the_mean_size": 2.6, "mean_absolute_difference_in_changes_between_members_as_percent_of_their_mean_size": 7.3}, "CCSD(T) against ωB97M-V": {"on_each_member's_sign": {"agree": 8, "disagree": 0}, "on_each_pair's_order": {"agree": 27, "disagree": 0, "too_close_to_tell": 1}, "mean_difference": 2.66, "mean_absolute_difference_as_percent_of_the_mean_size": 2.8, "mean_absolute_difference_in_changes_between_members_as_percent_of_their_mean_size": 10.7}}}, {"quantity": "the length of the bond that breaks, in Å", "methods_and_checks": ["Relaxed in PBE0-D3(BJ), in the DFT code. On 33 measured gas-phase bond lengths, PBE0-D3(BJ) is off by a mean of 0.009 Å (0.5%), and passes the marks that were set beforehand."], "members": [{"member": "BH2(iPr)", "PBE0-D3(BJ)": 1.546}, {"member": "AlH2(iPr)", "PBE0-D3(BJ)": 1.967}, {"member": "GaH2(iPr)", "PBE0-D3(BJ)": 1.974}, {"member": "InH2(iPr)", "PBE0-D3(BJ)": 2.181}, {"member": "PH2(iPr)", "PBE0-D3(BJ)": 1.862}, {"member": "AsH2(iPr)", "PBE0-D3(BJ)": 1.986}, {"member": "SbH2(iPr)", "PBE0-D3(BJ)": 2.183}, {"member": "BiH2(iPr)", "PBE0-D3(BJ)": 2.28}]}]}